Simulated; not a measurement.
{"material": "amorphous Ge₅₀Si₁₄Se₃₆", "nominal_atomic_percent": {"Ge": 50.0, "Se": 36.0, "Si": 14.0}, "how_its_cells_were_made": "A learned potential (a NEP) cooled 6 melts of about 100 atoms (starting temperature 1200 K) at 0.7 K/ps, under 0.3 GPa, and another, PET-MAD, annealed them. VASP, in r²SCAN+rVV10 without spin, then relaxed each glass's atoms and volume at 0 K. The melts were cooled under a load, which was chosen to bring six trial glasses near their measured densities. So fast a quench leaves more disorder than a real glass has, and the composition may really crystallise or unmix.", "cells": 6, "density": {"method": "The volume that VASP's r²SCAN+rVV10 gave after the learned potential's quench.", "known_error": "It was about 4% under the measured density in 32 chalcogenide glasses and films.", "g_per_cm3": 4.52}, "thermal_conductivity": {"method": "Calculated by the harmonic theory of Allen and Feldman, in r²SCAN+rVV10 without spin, by our plane-wave PAW DFT code. That relaxed each cell's atoms again at its volume, to 0.003 eV/Å, and found its force constants by perturbation theory, at 300 eV and Γ. They were interpolated to 4×4×4 wavevectors, with the long-ranged forces of the Born charges. Those forces are left out in cells 1, 2, 4 and 5, and the levels there are smeared by 0.05 eV. A mode's diffusivity sums its couplings to the others by the heat flux, and we gave that sum's delta function a Gaussian's standard deviation of 0.5 to 0.53 meV, which is four spacings of the lower half of the modes. The modes have Bose–Einstein statistics, and the structure is frozen at every temperature. Anharmonicity, the long free paths of sound waves, any electrons' heat and a film's interfaces are left out.", "known_error": "It usually reads low, and it failed its check on changes. For about 35 chalcogenide glasses and films at room temperature, it gave a median of about 0.75 of the measured value, and 0.6 to 1.15 for eight in ten. Most bulk selenides read about 0.7, as did Ge₂Sb₂Te₅, the best-measured film, while one laboratory's films and two Te-rich glasses mostly read high. It followed the changes among bulk Ge–Ga–Se glasses, but among like tellurides it did worse than assuming none. Other temperatures are unchecked, and many such glasses soften or crystallise below 600 K.", "numerical_tests": "In tests on about ten chalcogenide cells, another k-point moved the value at 300 K by up to 4%, and the recommended 500 eV by about 1% at most. Leaving out the Born charges' forces lowered it by 2 to 6%. VASP's force constants, with our own sum, gave 7% more in one cell. Twice the atoms moved GeSe₂'s by −1 ± 3%.", "at_300_k_w_per_m_k": 0.238, "its_standard_error_over_the_cells": 0.006, "by_cell_at_300_k_w_per_m_k": {"1": 0.256, "2": 0.241, "3": 0.226, "4": 0.218, "5": 0.232, "6": 0.255}, "thermal_diffusivity_at_300_k_mm2_per_s": 0.157, "by_temperature_w_per_m_k": {"100 K": 0.205, "150 K": 0.223, "200 K": 0.232, "250 K": 0.236, "300 K": 0.238, "400 K": 0.24, "500 K": 0.242, "600 K": 0.242}, "notes_on_the_results": {"cautions": ["Cell 4: Its response to a field was very uneven, or off by over 10% by the program's estimate, so it was run again without the field."]}}, "minimum_thermal_conductivity": {"method": "Cahill and Pohl's formula, for comparison, with the speeds of sound from Voigt's averages of VASP's r²SCAN+rVV10 elastic constants. For those a learned potential proposed how the ions follow a strain.", "known_error": "It reads high. For about 35 chalcogenides, the value at 300 K was a median 1.3 times the measured one, and 1.1 to 2.1 for eight in ten. Such cells' Young's moduli average about 14% under the measured ones, so the speeds are probably a little low.", "longitudinal_and_transverse_speeds_km_per_s": [3.56, 2.03], "at_300_k_w_per_m_k": 0.47, "at_high_temperature_w_per_m_k": 0.49}, "thermodynamics": {"method": "Our harmonic sums over the same r²SCAN+rVV10 modes of our DFT code, at constant volume.", "known_error": "They weren't checked against measurements. They leave out anharmonicity, expansion, the glass transition and the configurational entropy.", "heat_capacity_j_per_g_k": {"100 K": 0.224, "150 K": 0.278, "200 K": 0.308, "250 K": 0.325, "300 K": 0.335, "400 K": 0.347, "500 K": 0.352, "600 K": 0.356}, "vibrational_entropy_at_300_k_j_per_k_and_mole_of_atoms": 35.3, "zero_point_energy_mev_per_atom": 33.2}, "vibrations": {"method": "Our sums over the same harmonic r²SCAN+rVV10 modes and Allen–Feldman diffusivities of our DFT code, with the cells pooled. A participation ratio is 1 where all atoms share a mode's energy equally.", "known_error": "They weren't checked against measurements. In four cells of various glasses, VASP's wavenumbers agreed within about 5 cm⁻¹ (root mean square). So small a cell describes the lowest band poorly, and overstates a localised mode's participation ratio.", "columns": ["per cent of the modes", "their mean diffusivity in mm²/s", "per cent of the conductivity at 300 K", "their mean participation ratio at Γ", "per cent of the infrared intensity at Γ, by the Born charges of cells 3 and 6"], "by_wavenumber_per_cm": {"0 to 50": [7.8, 0.469, 25.0, 0.34, 1.5], "50 to 100": [24.7, 0.254, 42.9, 0.46, 6.9], "100 to 150": [16.2, 0.153, 16.7, 0.39, 10.0], "150 to 200": [12.0, 0.108, 8.5, 0.3, 12.1], "200 to 250": [15.2, 0.05, 4.8, 0.22, 16.4], "250 to 300": [10.6, 0.024, 1.5, 0.13, 9.5], "300 to 350": [2.0, 0.005, 0.1, 0.04, 5.3], "350 to 400": [5.4, 0.011, 0.3, 0.04, 18.1], "400 to 450": [4.5, 0.01, 0.2, 0.04, 15.0], "450 to 500": [1.4, 0.002, 0.0, 0.03, 4.8], "500 to 550": [0.2, 0.0, 0.0, 0.02, 0.3]}}, "run_times": ["r²SCAN+rVV10 relaxation, perturbation theory and Allen–Feldman sums in our DFT code, 4 runs (100 atoms): 714 to 798 s each on 16 vCPUs (AMD EPYC).", "r²SCAN+rVV10 relaxation, perturbation theory with a field and Allen–Feldman sums in our DFT code, 3 runs (100 atoms): 742 to 888 s each on 16 vCPUs (AMD EPYC)."]}